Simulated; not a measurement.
{"formula": "Y4Fe3B6", "space_group": "C2/m", "property": "relaxed structure and formation energy", "method": {"name": "r²SCAN", "program": "dft", "known_error": "On magnetic metals in our tests, it missed measured formation enthalpies by 0.08 eV per atom and volumes by 2% on average. Its competing phases and elements may have used one too. Put on one zero, their energies agreed within 0.13 meV per atom in nine of ten, but about one magnetic run in fifty ended in another state."}, "notes": ["A learned potential took the relaxation's first steps, and DFT finished it. No distortion of lower symmetry was looked for, except any that an order of spins or orbitals brings, so the crystal may be unstable against one.", "The hull is built from a list of measured and predicted phases of these elements, in the same method. Most of those were relaxed by a learned potential and then loosely by DFT, which in a few left the potential's cell as it was.", "In our tests the cohesive energies of 22 transition metals missed by 0.4 eV per atom on average, and a compound carries its elements' errors in proportion.", "The states at the Fermi level are averaged over about 0.1 eV.", "A label such as Y1 counts that element's sites, in the structure's order.", "r²SCAN puts the magnetic metals Cr, Fe and Co too low in energy beside many of their compounds, so one that has been made can seem unstable, most of all where that element is among its competing phases. In our tests, the formation energies of CoSb, Co₂P, Zr₂Co, HfCo₂, FeGe, FeSi and Cr₃Si lay about 0.1 to 0.2 eV per atom above measured ones, but those of Pt's alloys with Cr or Fe (CrPt₃, FePt, FePt₃ and Fe₃Pt) lay about as far below.", "r²SCAN can give a metal moments that are too large, or that the real one lacks, and can choose the wrong order."], "caution": "Some of these results are doubtful; see the notes after them.", "structure": {"cell": {"a": 9.312, "b": 5.346, "c": 7.526, "beta": 105.2}, "sites": [["Y", "4i", 0.2244, 0, 0.769], ["Y", "4i", 0.4444, 0, 0.2318], ["Fe", "2a", 0, 0, 0], ["Fe", "4i", 0.1279, 0, 0.3315], ["B", "4h", 0, 0.1679, 0.5], ["B", "8j", 0.1669, 0.334, 0.5013]], "relaxed_in": "r²SCAN", "before_relaxation": {"source": "a calculated one from the Materials Project", "space_group": "R-3m", "cell": {"a": 5.345, "c": 21.979}, "sites": [["Y", "6c", 0, 0, 0.256], ["Y", "6c", 0, 0, 0.412], ["Fe", "3a", 0, 0, 0], ["Fe", "6c", 0, 0, 0.1133], ["B", "18g", 0.3327, 0, 0.5]]}}, "values": {"formation_energy_eV_per_atom": -0.37, "energy_above_hull_meV_per_atom": 75, "cohesive_energy_eV_per_atom": 5.57, "band_gap_eV": 0.0, "states_at_fermi_level_per_eV_per_atom": 0.28, "unenhanced_sommerfeld_coefficient_mJ_per_K2_per_mol_of_atoms": 0.65, "density_g_per_cm3": 5.4, "volume_Å3_per_atom": 13.91, "magnetic_order": "antiferromagnetic", "kind_of_order_is_decided_in_this_method": true, "net_moment_μB_per_formula_unit": 0.0, "dimensions_of_bonding": 3, "is_polar": false, "nearest_neighbours_Å": {"B–B": 1.78, "Fe–B": 2.15, "Fe–Fe": 2.47, "Y–B": 2.64}, "neighbours": {"Y1": "6 B (2 at 2.64, 2 at 2.65 and 2 at 2.66 Å), 5 Fe at 3.05 to 3.19 Å and 4 Y (1 at 3.09, 2 at 3.10 and 1 at 3.55 Å)", "Y2": "6 B at 2.64 Å, 4 Y (1 at 3.09, 2 at 3.10 and 1 at 3.55 Å) and 5 Fe (2 at 3.16, 1 at 3.23 and 2 at 3.31 Å)", "Fe1": "2 Fe at 2.47 Å (180° apart) and 6 Y (2 at 3.05 and 4 at 3.31 Å)", "Fe2": "6 B (2 at 2.15, 2 at 2.17 and 2 at 2.18 Å), 1 Fe at 2.47 Å and 7 Y at 3.16 to 3.23 Å", "B1": "3 B (2 at 1.79 and 1 at 1.80 Å), 2 Fe at 2.15 Å and 4 Y (2 at 2.64 and 2 at 2.66 Å)", "B2": "3 B (1 at 1.78 and 2 at 1.79 Å), 2 Fe at 2.17 and 2.18 Å and 4 Y (3 at 2.64 and 1 at 2.65 Å)"}, "lowest_mixture_of_other_formulas": [{"formula": "YB2", "space_group": "P6/mmm", "share_of_atoms": 0.668, "formation_energy_eV_per_atom": -0.629, "structure_is_from": "the Materials Project"}, {"formula": "Y2Fe14B", "space_group": "P4_2/mnm", "share_of_atoms": 0.28, "formation_energy_eV_per_atom": -0.089, "structure_is_from": "the Materials Project"}, {"formula": "Y", "share_of_atoms": 0.052}], "energy_above_that_mixture_meV_per_atom": 75}, "notes_on_the_results": {"notes": ["The crystal's relaxation began in space group R-3m with 13 atoms in the primitive cell, and didn't keep that symmetry.", "The formation energy is relative to hcp Y (ferromagnetic in r²SCAN, unlike the real metal; the moments lower it by about 40 meV per atom), ferromagnetic bcc Fe and α-rhombohedral B.", "Another structure of this formula, one from the Materials Project in space group R-3m, lies 10 meV per atom above the crystal.", "Against the structure on which the magnetic orders were first compared, the lowest one's relaxation strains the crystal by up to 8.2% and shifts atoms by up to 0.31 Å."]}, "run_times": {"relaxation_and_ground_state": ["r²SCAN single point, 6 runs (13 atoms): from 10 s (108 k-points, spin-polarised) to 27 s (256 k-points, spin-polarised, light settings) on 4 vCPUs (AMD EPYC), summing to 1.8 min.", "r²SCAN single point, 16 runs (spin-polarised): from 8 s (26 atoms, 128 k-points, light settings) to 71 s (26 atoms, 392 k-points) on 16 vCPUs (AMD EPYC), summing to 6.4 min.", "r²SCAN relaxation, 7 runs (spin-polarised): from 14 s (26 atoms, 120 k-points, 2 steps) to 69 s (26 atoms, 108 k-points, 7 steps) on 16 vCPUs (AMD EPYC), summing to 4.0 min.", "r²SCAN single point, 2 runs (13 atoms, spin-polarised, light settings): 29 s (196 k-points) and 38 s (256 k-points) on 4 vCPUs (AMD EPYC).", "r²SCAN single point (26 atoms, 128 k-points, spin-polarised, light settings): 9 s on 16 vCPUs (AMD EPYC).", "r²SCAN relaxation, with its SCF unconverged (26 atoms, 120 k-points, spin-polarised, 2 steps): 5.5 min on 16 vCPUs (AMD EPYC).", "r²SCAN relaxation (26 atoms, 120 k-points, spin-polarised, 15 steps): 30 min on 32 vCPUs (AMD EPYC).", "r²SCAN single point with band energies (26 atoms, 392 k-points, bands at 164 k-points, spin-polarised): 76 s on 16 vCPUs (AMD EPYC).", "Together these used 21 vCPU-hours."]}}